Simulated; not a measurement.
{"formula": "NaZnZr2F11", "space_group": "C2/m", "property": "band gap under pressure", "method": {"name": "r²SCAN, from cells of slightly less and more volume with the shape and atoms relaxed, at 0 K", "program": "dft", "known_error": "In our tests of r²SCAN on nine mostly stiff crystals without moments, the gap's dE/d ln V was on average 1.0 eV from the measured one and its dE/dP 7 meV per GPa, though a soft crystal's error per GPa can be many times that."}, "notes": ["The remaining notes are on the crystal's structure and ground state.", "The gap of a halide in r²SCAN is typically 25 to 35% too narrow, by our tests."], "caution": "Some of these results are doubtful; see the notes after them.", "structure": {"cell": {"a": 9.111, "b": 6.712, "c": 7.77, "beta": 116.36}, "sites": [["Na", "2a", 0, 0, 0], ["Zn", "2c", 0, 0, 0.5], ["Zr", "4i", 0.4935, 0, 0.764], ["F", "2d", 0, 0.5, 0.5], ["F", "4g", 0, 0.3277, 0], ["F", "4i", 0.2456, 0, 0.6506], ["F", "4i", 0.2673, 0, 0.1068], ["F", "8j", 0.0171, 0.2043, 0.3133]], "relaxed_in": "r²SCAN", "starting_structure": "a measured one from the Crystallography Open Database"}, "values": {"gap_slope_with_pressure_meV_per_GPa": -20.6, "gap_slope_with_log_volume_eV": 1.56, "least_direct_gap_slope_with_log_volume_eV": 1.66, "hydrostatic_bulk_modulus_GPa": 75.8}, "ground_state": {"method": "r²SCAN", "program": "dft", "energy_above_hull_meV_per_atom": 4, "band_gap_eV": 6.41, "magnetic_order": "none"}, "notes_on_the_results": {"notes": ["With 2% less and more volume (steps of 0.02 in ln V), and the shape and atoms relaxed, the pressure changes by +1.58 and −1.45 GPa, which is a bulk modulus of 75.8 GPa. Each 1% of volume changes a by 0.32%, b by 0.37% and c by 0.23%, and the angles too.", "The r²SCAN gap changes by −28 meV when squeezed and by +34 meV when stretched, so dE/d ln V is 1.56 eV and dE/dP is −20.6 meV per GPa.", "The least direct gap changes by −30 meV when squeezed and by +36 meV when stretched, so its dE/d ln V is 1.66 eV and its dE/dP is −21.9 meV per GPa.", "Its elastic constants didn't settle whether the structure is mechanically stable, and these results are for it with its symmetry kept."]}, "run_times": {"this_property": ["r²SCAN relaxation in a fixed cell, 9 runs (15 atoms, 192 k-points): from 14 s (2 steps) to 34 s (5 steps) on 16 vCPUs (AMD EPYC), summing to 3.2 min.", "r²SCAN single point with band energies, 3 runs (15 atoms, 48 k-points, bands at 60 k-points): 5 to 10 s each on 16 vCPUs (AMD EPYC), summing to 22 s.", "Together these used 57 vCPU-minutes."]}}